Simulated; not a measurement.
{"formula": "K5AuO2I2", "space_group": "Pbam", "property": "orbital make-up of the electronic states", "method": {"name": "r²SCAN+rVV10, with Löwdin's projections of the states", "program": "our DFT code", "known_error": "In our tests on 61 crystals, our DFT code and VASP agreed within 0.05 eV on a centre and 1 point on a share nine times in ten, but another choice of orbitals often changes a share by 10 to 60% of itself, and typically moves a centre by 0.1 eV, or by 0.3 for an early metal's d and 0.7 for a metal's p."}, "notes": ["Our DFT code projects the states on free atoms' orbitals, made orthogonal by Löwdin's method, and our own script averages over energy, so counts and shares are approximate.", "A shell's centre is the mean energy of the middle 80% of its filled states, over all its element's atoms, and its marks are the means around their 10% and 90% points. Its count includes its share of the bonds, so a formally empty shell has one too.", "What a shell has below the lowest energy that is counted, as in the 2s bands of N, O and F, is left out, so its count can be short.", "Energies are from the valence-band top, and states are counted down to −12 eV, or −17 for K 3p. A shell may have gaps between its marks, so its centre is a mean and needn't be a level. Weight in a distant band can pull a mark far out, and the centre too.", "The shares of the highest filled and the lowest empty state are means over any states that are degenerate with them. Those within 0.3 eV can differ, since a flatter band nearby can outweigh that state.", "These states are calculated without spin–orbit coupling, which would split Au 5d and I 5p.", "The remaining notes are on the crystal's structure and ground state.", "In our tests on compounds of Rh, Ir, Pd, Pt or Au with oxygen or a halogen, the gap in r²SCAN+rVV10 was typically 30 to 50% narrower than HSE06's, which may itself be too wide."], "caution": "Some of these results are doubtful; see the notes after them.", "structure": {"cell": {"a": 7.131, "b": 13.928, "c": 5.459}, "sites": [["K", "2a", 0, 0, 0], ["K", "4g", 0.0966, 0.2608, 0], ["K", "4h", 0.1684, 0.6008, 0.5], ["Au", "2c", 0, 0.5, 0], ["O", "4g", 0.1837, 0.6108, 0], ["I", "4h", 0.1537, 0.8551, 0.5]], "relaxed_in": "r²SCAN+rVV10", "starting_structure": "a measured one from the Crystallography Open Database"}, "values": {"filled_shells": {"K 3p": {"electrons_per_atom": 6.0, "centre_eV": -13.89, "lower_mark_eV": -14.2, "upper_mark_eV": -13.6}, "Au 5d": {"electrons_per_atom": 9.4, "centre_eV": -3.15, "lower_mark_eV": -4.3, "upper_mark_eV": -1.0}, "O 2p": {"electrons_per_atom": 5.2, "centre_eV": -1.6, "lower_mark_eV": -4.3, "upper_mark_eV": -0.1}, "I 5p": {"electrons_per_atom": 5.7, "centre_eV": -3.28, "lower_mark_eV": -3.7, "upper_mark_eV": -2.6}}, "shares_within_0.3_eV_of_the_valence_band_top_percent": {"O 2p": 69, "Au 5d": 25, "the rest": 5}, "shares_within_0.3_eV_of_the_conduction_band_bottom_percent": {"O 2p": 6, "Au 5d": 5, "I 5p": 1, "the rest": 88}, "shares_of_the_highest_filled_state_percent": {"O 2p": 71, "Au 5d": 24, "the rest": 4}, "shares_of_the_lowest_empty_state_percent": {"Au 5d": 9, "O 2p": 6, "the rest": 85}}, "ground_state": {"method": "r²SCAN+rVV10", "program": "our DFT code", "energy_above_hull_meV_per_atom": 0, "magnetic_order": "none"}, "notes_on_the_results": {"notes": ["The highest energy at which K 3p holds most of the states is −13.45 eV, and the next band begins 0.05 eV above that.", "The rest of the states lies in shells that aren't named, such as most elements' outer s, or in no orbital, as between the atoms. At the conduction-band bottom it is so large that the named shells are a poor description. Most metals' empty p shells aren't projected on, so their neighbours' counts and shares take in part of that weight."]}, "run_times": {"this_property": ["Our DFT code, r²SCAN+rVV10 single point with density of states (20 atoms, 60 k-points, 320-point k-mesh for the density of states): 71 s on 16 vCPUs (AMD EPYC)."]}}